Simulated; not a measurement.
{"series": "Core levels after adsorption of light diatomic gases on TiN(111), with a full layer of O in the places of the next N, and H on one O in three", "what_changes": "the molecule", "about": "These values are gathered from the members' own records, and the series may have further members that aren't given here. A pair of members is compared in the methods that have both. The methods disagree on it if two put it in opposite orders, each by more than any stated margin, and it's otherwise too close to tell if one is within that margin. Signs are counted likewise. A percentage is null where the mean size is within the margin. Agreement between methods doesn't show that they're right.", "quantities": [{"quantity": "O 1s binding energy from the Fermi level, in eV", "methods_and_checks": ["Plane-wave PAW DFT in VASP 6.6.1, as the difference of total energies with and without a core hole, corrected on a surface for the hole's periodic images. Each functional takes the same structure, which r²SCAN+rVV10 in our DFT code relaxed, mostly from a learned potential's proposal. Each element's binding energies are tied to one measured line, so the functionals' agreement on their size shows little, and it's their changes between members that test them. The runs have a frozen core, and on our test molecules r²SCAN's 2p shifts of Al, Si, P and S were on average 6 to 7% larger than all-electron PySCF's, by up to 0.6 eV, and some metals' were off by as large a share or more. A small shift whose initial- and final-state parts nearly cancel can be off by a larger one. A member with unlike atoms of an element gives the sort that its note names. Unless the quantity names an element, that atom can be of another element from one member to the next, as the one that binds comes first. Outside metals each face has its own zero, its vacuum level, so a change of binding energy between faces includes that of their potentials, and spectra wouldn't show it as it stands. Members can differ in their site and coverage, and their own records have the known errors."], "members": [{"member": "NO", "note": "1s of O in NO, bonded to N, and to Ti of the surface; its sort is unchecked against measurements", "r²SCAN": 530.91, "RPBE": 530.87, "PBEsol": 531.0}, {"member": "O2", "note": "1s of O in O2, bonded to O, and to Ti of the surface; its sort is unchecked against measurements", "r²SCAN": 531.44, "RPBE": 531.35, "PBEsol": 531.47}], "agreement": {"margin": 0.1, "all methods": {"on_each_member's_sign": {"agree": 2, "disagree": 0}, "on_each_pair's_order": {"agree": 1, "disagree": 0}}, "RPBE against r²SCAN": {"on_each_member's_sign": {"agree": 2, "disagree": 0}, "on_each_pair's_order": {"agree": 1, "disagree": 0}, "mean_difference": -0.065, "mean_absolute_difference_as_percent_of_the_mean_size": 0.0, "mean_absolute_difference_in_changes_between_members_as_percent_of_their_mean_size": 9.4}, "PBEsol against r²SCAN": {"on_each_member's_sign": {"agree": 2, "disagree": 0}, "on_each_pair's_order": {"agree": 1, "disagree": 0}, "mean_difference": 0.06, "mean_absolute_difference_as_percent_of_the_mean_size": 0.0, "mean_absolute_difference_in_changes_between_members_as_percent_of_their_mean_size": 11.3}}}, {"quantity": "shift from the substrate's own line, of a surface atom that the species has changed, in eV", "methods_and_checks": ["Plane-wave PAW DFT in VASP 6.6.1, as the difference of total energies with and without a core hole, corrected on a surface for the hole's periodic images. Each functional takes the same structure, which r²SCAN+rVV10 in our DFT code relaxed, mostly from a learned potential's proposal. Each element's binding energies are tied to one measured line, so the functionals' agreement on their size shows little, and it's their changes between members that test them. The runs have a frozen core, and on our test molecules r²SCAN's 2p shifts of Al, Si, P and S were on average 6 to 7% larger than all-electron PySCF's, by up to 0.6 eV, and some metals' were off by as large a share or more. A small shift whose initial- and final-state parts nearly cancel can be off by a larger one. A member with unlike atoms of an element gives the sort that its note names. Unless the quantity names an element, that atom can be of another element from one member to the next, as the one that binds comes first. Outside metals each face has its own zero, its vacuum level, so a change of binding energy between faces includes that of their potentials, and spectra wouldn't show it as it stands. Members can differ in their site and coverage, and their own records have the known errors."], "members": [{"member": "NO", "note": "2p3/2 of surface Ti bonded to 3 O, and to O and N of the species; its sort is unchecked against measurements", "r²SCAN": 1.34, "RPBE": 1.17, "PBEsol": 1.11}, {"member": "O2", "note": "2p3/2 of surface Ti bonded to 3 O, and to 2 O of the species; its sort is unchecked against measurements", "r²SCAN": 1.35, "RPBE": 1.17, "PBEsol": 1.1}], "agreement": {"margin": 0.1, "all methods": {"on_each_member's_sign": {"agree": 2, "disagree": 0}, "on_each_pair's_order": {"agree": 0, "disagree": 0, "too_close_to_tell": 1}}, "RPBE against r²SCAN": {"on_each_member's_sign": {"agree": 2, "disagree": 0}, "on_each_pair's_order": {"agree": 0, "disagree": 0, "too_close_to_tell": 1}, "mean_difference": -0.175, "mean_absolute_difference_as_percent_of_the_mean_size": 13.0, "mean_absolute_difference_in_changes_between_members_as_percent_of_their_mean_size": null}, "PBEsol against r²SCAN": {"on_each_member's_sign": {"agree": 2, "disagree": 0}, "on_each_pair's_order": {"agree": 0, "disagree": 0, "too_close_to_tell": 1}, "mean_difference": -0.24, "mean_absolute_difference_as_percent_of_the_mean_size": 17.8, "mean_absolute_difference_in_changes_between_members_as_percent_of_their_mean_size": null}}}]}